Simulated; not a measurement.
{"formula": "NiH2I2", "space_group": "C2/m", "property": "relaxed structure and formation energy", "method": {"name": "r²SCAN+U+rVV10 (U = 2.4 eV on Ni)", "program": "dft", "known_error": "On oxides and halides with a U in our tests, it missed measured formation enthalpies by 0.03 eV per atom and volumes by 2% on average. Its competing phases and elements may have used any of our builds. Put on one zero, their energies agreed within 0.13 meV per atom in nine of ten, but about one magnetic run in fifty ended in another state."}, "notes": ["The values with spin–orbit coupling rest on a further run, with no atom moved and the spins started along c. All the others leave it out.", "The hull is built from a list of measured and predicted phases of these elements, in the same method. Most of those were relaxed by a learned potential and then loosely by DFT, which in a few left the potential's cell as it was.", "The energies of the metals with a U, and of O₂, F₂ and Cl₂, each have a shift that is fitted to measured formation enthalpies.", "The formation energy leaves out zero-point energy, which matters with so much hydrogen.", "The formation energy is relative to Ni's fitted energy, H₂ molecules and solid I₂.", "Our list of phases has no other structure of this formula, so none was compared.", "Its gap is called direct or indirect in the zone of the magnetic cell, which is 4 times as large as the crystal's primitive cell and folds its bands.", "In our tests on five chlorides and bromides, the gap in r²SCAN with a U was up to 1.5 eV too narrow.", "With spin–orbit coupling a gap in r²SCAN+U+rVV10 is usually too narrow, so it needn't be nearer the real one than the gap without.", "r²SCAN+U+rVV10 can choose the wrong magnetic order, or give one to a crystal that really has none."], "caution": "Some of these results are doubtful; see the notes after them.", "values": {"formation_energy_eV_per_atom": -0.154, "energy_above_hull_meV_per_atom": 16, "band_gap_eV": 1.72, "gap_is_direct": false, "least_direct_gap_eV": 1.84, "density_g_per_cm3": 4.33, "volume_Å3_per_atom": 24.12, "magnetic_order": "antiferromagnetic", "kind_of_order_is_decided_in_this_method": true, "net_moment_μB_per_formula_unit": 0.0, "formation_energy_with_spin_orbit_eV_per_atom": -0.144, "band_gap_with_spin_orbit_eV": 1.61, "dimensions_of_bonding": 2, "is_polar": false, "nearest_neighbours_Å": {"H–H": 0.74, "Ni–I": 2.75}, "neighbours": {"Ni": "6 I (4 at 2.75 and 2 at 2.76 Å) [NiI₆ octahedron]", "H": "1 H at 0.74 Å", "I": "3 Ni (2 at 2.75 and 1 at 2.76 Å)"}, "shortest_distances_of_other_pairs_Å": {"Ni–Ni": 3.94}, "lowest_mixture_of_other_formulas": [{"formula": "NiI2", "space_group": "R-3m", "share_of_atoms": 0.6, "formation_energy_eV_per_atom": -0.283, "structure_is_from": "the Materials Project"}, {"formula": "H2", "share_of_atoms": 0.4}], "energy_above_that_mixture_meV_per_atom": 16}, "structure": {"cell": {"a": 6.827, "b": 3.941, "c": 8.963, "beta": 90.55}, "sites": [["Ni", "2a", 0, 0, 0], ["H", "4i", 0.0441, 0, 0.5248], ["I", "4i", 0.3314, 0, 0.8267]], "relaxed_in": "r²SCAN+U+rVV10 (U = 2.4 eV on Ni)", "before_relaxation": {"source": "a calculated one from the Alexandria database", "space_group": "C2/m", "cell": {"a": 6.844, "b": 3.957, "c": 9.703, "beta": 92.65}, "sites": [["Ni", "2a", 0, 0, 0], ["H", "4i", 0.0395, 0, 0.5282], ["I", "4i", 0.3233, 0, 0.8448]]}}, "notes_on_the_results": {"notes": ["DFT reaches this structure both by itself and after a learned potential has taken the relaxation's first steps. No distortion of lower symmetry was looked for, except any that an order of spins or orbitals brings, so the crystal may be unstable against one.", "Through its 6 I, Ni shares edges with 6 Ni.", "The strongest bonds, judged by their lengths, form layers and separate H₂ groups, and the shortest contact between those is H–I at 3.33 Å.", "A non-collinear magnetic order, of which none was calculated, is likely to be lower.", "Occupations of the d shells' natural orbitals, out of 1 for each spin, with U = 2.4 eV on Ni: Ni, majority 1.00 × 5 and minority 0.99 × 3, 0.26, 0.25."]}, "run_times": {"relaxation_and_ground_state": ["The learned potential PET-OMat, first guess at the structure, which DFT may not use (5 atoms): 10 s on 4 vCPUs (AMD EPYC).", "r²SCAN+U+rVV10 single point, 15 runs: from 6 s (5 atoms, 72 k-points, light settings) to 23 s (5 atoms, 240 k-points, spin-polarised, light settings) on 4 vCPUs (Intel Xeon), summing to 3.5 min.", "r²SCAN+U+rVV10 single point, 6 runs (spin-polarised, light settings): from 6 s (10 atoms, 120 k-points) to 17 s (20 atoms, 36 k-points) on 16 vCPUs, summing to 67 s.", "r²SCAN+U+rVV10 relaxation, 4 runs (5 atoms, spin-polarised): from 10 s (42 k-points, 6 steps) to 25 s (72 k-points, 11 steps) on 4 vCPUs (Intel Xeon), summing to 56 s.", "r²SCAN+U+rVV10 relaxation, 6 runs (spin-polarised): from 6 s (10 atoms, 36 k-points, 2 steps) to 81 s (20 atoms, 144 k-points, 4 steps) on 16 vCPUs (Intel Xeon), summing to 2.9 min.", "r²SCAN+U+rVV10 single point with band energies, 4 runs (20 atoms, spin-polarised): from 23 s (144 k-points, bands at 30 k-points) to 84 s (144 k-points, bands at 59 k-points) on 16 vCPUs, summing to 3.5 min.", "r²SCAN+U+rVV10+SOC single point with band energies, 2 runs (20 atoms, 16 k-points): 24 s (bands at 14 k-points) and 68 s (with a search for the band edges over many further k-points) on 16 vCPUs.", "Together these used 2.7 vCPU-hours."]}}